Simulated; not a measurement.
{"formula": "Cs2TiSe3", "space_group": "C2/m", "property": "effective masses", "method": {"name": "r²SCAN+rVV10 without spin–orbit coupling or phonons, as the bare bands' conductivity masses, averaged over each edge's carriers at 300 K", "program": "The DFT code and BoltzTraP2 26.3.1"}, "notes": ["A carrier's mass is the harmonic mean over directions.", "The distance to the next band is the least at one k-point, among the states within 0.1 eV of the edge.", "Values are capped at 50 mₑ. A heavier mass is only rough, and the interpolation's noise can make it far too light.", "Coordinates of k are in the reciprocal axes of the conventional cell.", "The remaining notes are on the crystal's structure and ground state.", "The gap in r²SCAN+rVV10 is typically 20 to 30% too narrow, by our tests."], "caution": "Some of these results are doubtful; see the notes after them.", "values": {"electron_mass_mₑ": 5.0, "electron_masses_by_direction_mₑ": {"along b": 1.7, "along c": "over 50", "normal to the bc plane": "over 50"}, "electron_density_of_states_mass_mₑ": 8.3, "effective_density_of_conduction_states_at_300_K_per_cm3": 6e+20, "conduction_bottom_at": "Γ", "distance_to_the_next_conduction_band_eV": 0.73, "hole_mass_mₑ": 5.3, "hole_masses_by_direction_mₑ": {"at 12° from a": 2.9, "at 12° from the normal to the ab plane": 7.8, "along b": 11}, "hole_density_of_states_mass_mₑ": 7.5, "effective_density_of_valence_states_at_300_K_per_cm3": 5.1e+20, "valence_top_at": "zone-boundary point k = (1, 0, 0)", "distance_to_the_next_valence_band_eV": 0.01}, "structure": {"cell": {"a": 14.19, "b": 7.417, "c": 10.275, "beta": 122.85}, "sites": [["Cs", "4i", 0.0847, 0, 0.3626], ["Cs", "4i", 0.3047, 0, 0.1821], ["Ti", "4i", 0.3868, 0, 0.8239], ["Se", "4g", 0, 0.2533, 0], ["Se", "4i", 0.2053, 0, 0.772], ["Se", "4i", 0.3883, 0, 0.5986]], "relaxed_in": "r²SCAN+rVV10", "starting_structure": "a calculated one, made by putting other elements into a structure from the Materials Project or the Crystallography Open Database and relaxing it with the learned potential PET-OMat"}, "ground_state": {"method": "r²SCAN+rVV10", "program": "dft", "energy_above_hull_meV_per_atom": 24, "magnetic_order": "none"}, "notes_on_the_results": {"notes": ["Electrons, whose edge lies at Γ: 1.70 mₑ along b, 71 along c and 250 normal to the bc plane, with a harmonic mean of 4.96. Their density-of-states mass, with all bands and valleys, is 8.29 mₑ. At the edge's own wavevector, the next band lies 0.78 eV higher. Among the states within 0.1 eV of the edge, that vertical distance falls to about 0.73 eV.", "The valence band comes within 0.02 eV of its top at Γ too.", "The remaining notes are on the crystal's structure and ground state.", "The crystal lies 24 meV per atom above another structure of this formula, one built by analogy with a form of Cs₂ZrSe₃, in space group Cmcm."], "on_the_method": {"known_error": "We have no test on bands as narrow as its electrons' and holes', whose masses depend strongly on the functional, and whose real carriers often hop as small polarons."}}, "run_times": {"this_property": ["r²SCAN+rVV10 single point with band energies, 5 runs (12 atoms, 3×3×3 k-mesh): from 12 s (bands at 37 k-points) to 47 s (bands at 320 k-points) on 16 vCPUs (Intel Xeon), summing to 2.2 min.", "r²SCAN+rVV10 single point with band energies (12 atoms, 3×3×3 k-mesh, bands at 1 k-point): 8 s on 4 vCPUs (Intel Xeon).", "BoltzTraP2, band interpolation and Boltzmann transport (12 atoms, 5 bands, 482 irreducible k-points): 6 s on 4 vCPUs (AMD EPYC).", "Together these used 37 vCPU-minutes."]}}